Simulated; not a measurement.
{"formula": "Nb2CAs", "space_group": "P6_3/mmc", "property": "a first look at the phonon spectrum and its stability", "method": {"name": "harmonic phonons in a learned potential, starting from the crystal as relaxed in r²SCAN", "program": "the learned potential PET-OMat", "settings": {"potential": "PET-OMat"}, "run_in": "PET-OMat", "by_quantity": ["standard entropy: PET-OMat, harmonic, on a structure that the potential relaxed and DFT didn't, at 298 K", "heat capacity: PET-OMat, harmonic, at constant volume, on a structure that the potential relaxed and DFT didn't, at 298 K", "highest phonon at Γ without LO–TO splitting: PET-OMat, harmonic, on a structure that the potential relaxed and DFT didn't"], "in_general": "The potential, and not DFT, relaxes the crystal. Force constants come from moving each atom in a supercell. A potential has no electric fields or spins, so the LO–TO splitting is missing. In PET-MAD, 14 of 217 non-magnetic crystals known at room temperature have imaginary modes, and nine in ten of the stable ones' entropies lie within 8% of measured ones (CRC Handbook; Robie and Hemingway, 1995). The potential gives the forces, and no DFT is run. Our own scripts relax the crystal, and find the force constants and frequencies at the calculated wavevectors. phonopy interpolates, and the scripts sum over its modes."}, "notes": ["Dispersion: every mode's frequency in cm⁻¹ along three lines from Γ, in the reciprocal axes of the conventional cell, up to the wave that doubles the primitive cell. A point with * is interpolated."], "values": {"has_no_imaginary_phonon_by_a_learned_potential": true, "lowest_optical_phonon_at_Γ_(negative_if_imaginary)_by_a_learned_potential_in_cm⁻¹": 104, "highest_phonon_at_Γ_without_the_LO_shift_by_a_learned_potential_in_cm⁻¹": 591, "lowest_phonon_among_the_waves_that_double_the_cell_(negative_if_imaginary)_by_a_learned_potential_in_cm⁻¹": 60, "most_imaginary_phonon_(negative_or_0_if_there_is_none)_by_a_learned_potential_in_cm⁻¹": 0, "top_of_the_phonon_spectrum_by_a_learned_potential_in_cm⁻¹": 593, "mean_phonon_frequency_by_a_learned_potential_in_cm⁻¹": 282, "ratio_of_the_lowest_phonon_gap's_upper_edge_to_its_lower_(1_if_there_is_no_gap)_by_a_learned_potential": 1.75, "zero-point_energy_by_a_learned_potential_in_meV_per_atom": 52.4, "vibrational_entropy_at_298_K_by_a_learned_potential_in_J/(K·mol_of_atoms)": 23.5, "harmonic_heat_capacity_at_298_K_by_a_learned_potential_in_J/(K·mol_of_atoms)": 20.9}, "structure": {"cell": {"a": 3.344, "c": 11.877}, "sites": [["Nb", "4f", "1/3", "2/3", 0.5944], ["C", "2a", 0, 0, 0], ["As", "2c", "1/3", "2/3", 0.25]], "relaxed_in": "r²SCAN", "starting_structure": "a calculated one from the Materials Project"}, "notes_on_the_results": {"notes": ["Harmonic phonons in the learned potential PET-OMat, which learned PBE, from moving each atom in a supercell at least 13 Å across. The potential itself relaxed the crystal, to 14.60 Å³ per atom, and every value here is for that structure, which DFT didn't relax.", "Stability: no mode is imaginary at the wavevectors that were calculated, and the interpolation finds none between them, though it can miss a weak instability to a uniform strain.", "At Γ the optical modes are at 104 (×2), 123 (×2), 158, 188, 189 (×2), 190 (×2), 218 (×2), 230, 271, 290, 526, 529, 591 (×2) and 591 (×2) cm⁻¹. The whole spectrum's top is 593 cm⁻¹.", "On the zone's boundary, where a wave doubles the cell, the lowest mode at each point is 60 cm⁻¹ at A, 142 cm⁻¹ at M and 146 cm⁻¹ at L. The softest has 70% of its kinetic energy on Nb and 26% on As, and moves the atoms mostly perpendicular to c.", "Branches, with each element's share of their kinetic energy: 18 from 0 to 290 cm⁻¹ (65% Nb, 33% As); 2 from 507 to 529 cm⁻¹ (96% C); 4 from 584 to 593 cm⁻¹ (96% C). The widest gap between them spans 217 cm⁻¹. The lowest gap runs from 290 to 507 cm⁻¹, and the frequency of its upper edge is 1.75 times that of its lower edge.", "The mean frequency is 282 cm⁻¹. By element it is 195 for Nb, 549 for C and 189 for As. At 298 K the root-mean-square displacement along one axis, averaged over all directions, is 0.055 Å for Nb, 0.065 Å for C and 0.060 Å for As.", "The zero-point energy is 52.4 meV per atom, and the vibrational free energy, with it, is 19 meV per atom at 298 K, −81 at 600 K and −272 at 1000 K. At 298 K the entropy is 23.5 and the heat capacity at constant volume 20.9 J/(K·mol of atoms), which is 84% of 3R. These leave out anharmonicity, thermal expansion and any part of the electrons or spins.", "Along (ζ, 0, 0), ζ = 0: 0 (×3), 104 (×2), 123 (×2), 158, 188, 189 (×2), 190 (×2), 218 (×2), 230, 271, 290, 526, 529, 591 (×2), 591 (×2); ζ = 1/8*: 54, 63, 94, 111, 112, 116, 128, 178, 185, 191, 191, 191, 201, 217, 218, 229, 267, 285, 522, 529, 591, 591, 591, 592; ζ = 1/4: 99, 114, 119, 133, 139, 140, 160, 179, 184, 193, 195, 209, 212, 215, 220, 230, 259, 276, 515, 524, 590, 590, 591, 591; ζ = 3/8*: 130, 138, 149, 151, 160, 165, 172, 176, 191, 194, 196, 211, 211, 213, 232, 240, 245, 268, 509, 515, 588, 588, 589, 590; ζ = 1/2: 142, 152, 153, 157, 162, 167, 172, 189, 193, 195, 199, 207, 209, 212, 231, 233, 256, 261, 507, 511, 585, 587, 589, 590.", "Along (ζ, ζ, 0), ζ = 0: as above; ζ = 1/6*: 112, 121, 135, 137, 148, 152, 168, 177, 180, 189, 195, 214, 216, 218, 221, 229, 256, 273, 513, 522, 589, 590, 591, 592; ζ = 1/4: 136, 150, 158, 158, 165, 176, 179, 179, 184, 198, 203, 207, 214, 222, 231, 239, 243, 264, 510, 512, 585, 589, 590, 593; ζ = 1/3*: 150 (×2), 159 (×2), 175, 187, 187 (×2), 192, 197 (×2), 211, 215, 225, 230 (×2), 255 (×2), 508, 511, 585 (×2), 592 (×2); ζ = 1/2: 142, 152, 153, 157, 162, 167, 172, 189, 193, 195, 199, 207, 209, 212, 231, 233, 256, 261, 507, 511, 585, 587, 589, 590.", "Along (0, 0, ζ), ζ = 0: as above; ζ = 1/8*: 15 (×2), 23, 98 (×2), 129 (×2), 150, 182 (×2), 195, 196 (×2), 218 (×2), 230, 271, 289, 526, 529, 591 (×2), 591 (×2); ζ = 1/4*: 30 (×2), 47, 86 (×2), 133, 138 (×2), 175 (×2), 201 (×2), 206, 216 (×2), 229, 272, 286, 527, 529, 591 (×2), 591 (×2); ζ = 3/8*: 45 (×2), 70, 73 (×2), 113, 148 (×2), 166 (×2), 206 (×2), 214 (×2), 216, 227, 274, 282, 527, 529, 591 (×2), 591 (×2); ζ = 1/2: 60 (×4), 92 (×2), 157 (×4), 211 (×4), 223 (×2), 278 (×2), 528 (×2), 591 (×4)."]}, "run_times": {"this_calculation": ["The learned potential PET-OMat, relaxation, and finite-displacement phonons in a supercell (256 atoms, 48 displacements): 44 s on 4 vCPUs (AMD EPYC).", "phonopy, phonon spectrum and thermal properties from given force constants (8 atoms): 1 s on 4 vCPUs (AMD EPYC).", "phonopy, phonon dispersion from given force constants (8 atoms): 2 s on 4 vCPUs (AMD EPYC).", "Together these used 3.1 vCPU-minutes."]}}